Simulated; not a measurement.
{"formula": "CsTmS2", "space_group": "P6_3/mmc", "property": "band gap", "method": {"name": "HSE06, without phonons or spin–orbit coupling", "program": "our DFT code", "known_error": "In our tests on six semiconductors with 4f electrons in the core, HSE06's gap was narrower than the measured one, mostly an edge of absorption, by 0.35 eV on average and by up to 0.6."}, "notes": ["Real 4f levels can lie within the gap, and absorb light below it.", "The remaining notes are on the crystal's structure and ground state.", "Tm is calculated as trivalent, with its 4f electrons held in the core, so their moment and levels are left out. Its PAW file is pslibrary's, regenerated with an added f projector that was set by agreement with VASP.", "Tm's empty 4f level may really lie below the conduction band, and narrow the gap."], "structure": {"cell": {"a": 3.995, "c": 15.97}, "sites": [["Cs", "2c", "1/3", "2/3", 0.25], ["Tm", "2a", 0, 0, 0], ["S", "4f", "1/3", "2/3", 0.5905]], "relaxed_in": "r²SCAN+rVV10", "starting_structure": "a calculated one from the Materials Project"}, "values": {"band_gap_eV": 3.08, "gap_type": "indirect", "valence_top_at": "Γ", "conduction_bottom_at": "M", "least_direct_gap_eV": 3.85, "least_direct_gap_at": "M"}, "ground_state": {"method": "r²SCAN+rVV10", "program": "our DFT code", "energy_above_hull_meV_per_atom": 0, "band_gap_eV": 2.5, "magnetic_order_without_4f_moments": "none"}, "run_times": {"this_property": ["Our DFT code, HSE06 single point (8 atoms, 72 k-points): 19 s on 16 vCPUs (AMD EPYC)."]}}